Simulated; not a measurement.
{"material": "amorphous Ta₅₂La₄₈ oxide", "family": "optical oxide films and glasses", "design": {"base": "Ta", "second": "La", "second_percent": 48, "third": null, "third_percent": 0, "fourth": null, "fourth_percent": 0}, "nominal_atomic_percent": {"La": 15.89, "O": 66.89, "Ta": 17.22}, "method": "One cell of this glass, which learned potentials quenched from the melt and DFT then relaxed. One cell's values scatter about the glass's. Springs kept the hot anions from pairing. So fast a quench leaves more disorder than a real glass has, and the composition may really crystallise or unmix. VASP then calculated the cells in r²SCAN+rVV10 at one k-point, without spin. A cell counts as relaxed if no force is over 0.15 eV/Å. A learned potential proposes how the ions follow a strain or a field, and directions in which it slides are pinned. That can leave one cell's modulus a fifth too high. The moduli are Voigt's averages, an upper bound. Neighbours are counted within 1.32 times the cation's usual distance to its three nearest anions, and their means are over the cations. The mean bond length averages each kind of bond's median. The formation energy is from the elements' crystals and molecules, whose runs had their own cutoff and k-meshes, with no correction. The electrons' responses are plain r²SCAN's. The spectrum is of independent electrons on a finer mesh, with the empty bands raised by HSE06's shift. Tauc's line is fitted where α is 30,000 to 200,000 per cm, and no gap is given where it ends well below the cells' lowest transitions. The index is at 633 nm, from ε∞ in a finite field, with that spectrum's dispersion.", "check_against_measurements": {"summary": "Against measurements on dense films and bulk glasses of oxides and oxynitrides, this method's mean error, and its root-mean-square error in a change, were: density 1% low and 5% (45 cases); Young's modulus 18% low and 21% (29 cases); index 1% high and 3% (34 cases); dielectric constant κ 3% low and 37% (76 cases); Tauc gap 13% low and 23% (31 cases, and 1 with no value). Over amorphous materials of all sorts, they were 1% high and 2% for 50 bond lengths, and 1% high and 13% for 53 coordination numbers. No formation energy or thermal conductivity was compared.", "properties": {"density": {"bar": "met", "least_change_taken_as_resolved": "12%"}, "Young's modulus": {"bar": "missed, with an error in a change of 21% (23% among films), against a bar of 11% and 64% for predicting no change", "least_change_taken_as_resolved": "26%"}, "refractive index": {"bar": "missed, with an error in a change of 4.1% among films, against a bar of 3.5% and 19% for predicting no change", "least_change_taken_as_resolved": "7%"}, "dielectric constant κ": {"bar": "missed, with an error in a change of 37% (45% among films), against a bar of 15% and 90% for predicting no change", "least_change_taken_as_resolved": "57%"}, "Tauc gap": {"bar": "missed, with an error in a change of 23%, against a bar of 9% and 39% for predicting no change", "least_change_taken_as_resolved": "26%"}, "mean bond length": {"bar": "missed, with an error in a change of 2.7% among films, against a bar of 2% and 22% for predicting no change", "least_change_taken_as_resolved": "4%"}, "mean coordination number": {"bar": "missed, with an error in a change of 13% (15% among films), against a bar of 10% and 69% for predicting no change", "least_change_taken_as_resolved": "17%"}}}, "known_limit": "In the comparison with measurements, five of nine films with much La or Zr had a calculated κ of 1.6 to 1.8 times the measured one, though two of LaLuO₃ had a third too little. So a rise in κ that comes from adding either may not be real.", "atoms_in_the_cell": {"La": 17, "O": 68, "Ta": 17}, "density_g_per_cm3": 7.38, "youngs_modulus_gpa": 94.538, "mean_coordination": 6.765, "mean_bond_length_angstrom": 2.282, "formation_energy_ev_per_atom": -3.436, "static_dielectric_constant": 21.497, "refractive_index": 2.098, "tauc_gap_ev": 4.803, "bulk_modulus_gpa": 93.39, "shear_modulus_gpa": 35.506, "electronic_dielectric_constant": 4.249, "hse06_gap_between_levels_at_gamma_ev": 4.46, "failures": [], "structure_from_the_learned_potential": {"cubic_cell_side_angstrom": 11.413, "positions_angstrom": {"La": [[1.294, 6.222, 8.603], [4.289, 7.95, 7.909], [5.591, 10.525, 1.842], [7.034, 6.864, 5.032], [7.374, 8.584, 9.983], [0.987, 2.985, 6.626], [3.18, 4.112, 11.045], [8.463, 0.901, 8.544], [9.255, 9.153, 2.73], [8.478, 4.122, 11.069], [9.188, 4.954, 7.208], [9.367, 5.128, 3.083], [6.665, 3.048, 3.187], [11.128, 9.942, 10.268], [0.332, 6.786, 5.067], [3.582, 7.599, 4.562], [3.761, 0.833, 4.672]], "O": [[4.468, 6.436, 0.638], [5.426, 6.968, 3.112], [5.197, 9.103, 9.685], [2.676, 4.598, 6.85], [3.827, 1.936, 9.841], [7.501, 9.934, 7.674], [7.436, 4.729, 4.52], [8.814, 10.841, 10.422], [7.469, 1.596, 10.758], [5.131, 0.048, 6.62], [6.136, 11.191, 4.146], [0.01, 5.28, 6.92], [7.969, 0.503, 6.113], [2.711, 7.646, 2.372], [9.205, 7.694, 7.912], [4.936, 11.3, 11.03], [10.389, 4.321, 9.341], [1.857, 10.977, 10.877], [9.736, 8.532, 0.47], [5.53, 1.714, 1.332], [2.83, 3.875, 1.854], [3.784, 9.873, 3.438], [1.592, 6.152, 0.169], [8.088, 9.176, 5.267], [8.679, 2.443, 1.436], [6.616, 8.529, 0.879], [5.6, 3.715, 10.673], [3.652, 9.366, 0.845], [6.038, 1.226, 8.798], [6.863, 6.257, 10.774], [0.598, 10.845, 2.873], [9.454, 6.402, 5.194], [1.219, 2.309, 11.363], [4.88, 5.959, 5.818], [9.892, 2.004, 10.51], [10.881, 9.161, 5.791], [3.359, 10.796, 8.55], [2.286, 2.707, 4.616], [10.105, 10.494, 8.024], [1.373, 8.923, 4.074], [2.261, 7.479, 6.811], [0.023, 4.55, 3.93], [2.416, 5.546, 4.165], [6.435, 6.797, 8.128], [2.69, 0.259, 1.957], [8.871, 2.515, 3.972], [10.832, 7.256, 2.581], [0.313, 1.672, 8.478], [8.013, 11.035, 1.719], [9.824, 11.06, 4.261], [3.422, 2.07, 6.922], [0.631, 2.3, 2.554], [4.113, 5.855, 9.326], [7.957, 7.172, 2.717], [1.601, 4.006, 9.348], [7.661, 4.335, 8.92], [2.729, 8.338, 10.076], [2.01, 11.057, 5.552], [11.315, 7.582, 10.103], [1.071, 8.771, 0.924], [10.111, 5.534, 0.658], [5.405, 4.011, 7.751], [5.455, 8.825, 5.835], [10.775, 0.18, 0.79], [4.957, 3.006, 4.834], [7.112, 4.906, 1.66], [9.595, 2.572, 6.743], [11.376, 1.087, 5.453]], "Ta": [[0.093, 2.861, 9.825], [5.593, 1.789, 10.862], [0.363, 10.623, 4.831], [9.442, 1.352, 5.224], [3.492, 10.155, 10.4], [1.038, 1.025, 1.364], [4.267, 1.01, 8.173], [6.544, 10.406, 5.812], [8.915, 0.801, 0.551], [4.36, 4.209, 6.241], [1.766, 3.969, 3.376], [11.065, 7.156, 0.612], [2.159, 9.649, 2.423], [5.988, 5.321, 9.206], [2.928, 7.452, 0.505], [9.25, 9.223, 6.947], [6.402, 6.714, 1.539]]}}, "structure_relaxed_by_dft": {"cubic_cell_side_angstrom": 11.366, "positions_angstrom": {"La": [[1.261, 6.211, 8.59], [4.276, 7.93, 7.865], [5.568, 10.5, 1.836], [6.984, 6.831, 5.016], [7.38, 8.561, 9.945], [0.944, 3.002, 6.588], [3.153, 4.084, 10.979], [8.441, 0.913, 8.507], [9.207, 9.102, 2.732], [8.454, 4.089, 11.011], [9.113, 4.937, 7.157], [9.34, 5.092, 3.086], [6.64, 3.007, 3.176], [11.098, 9.896, 10.22], [0.337, 6.759, 5.064], [3.572, 7.555, 4.524], [3.742, 0.814, 4.633]], "O": [[4.473, 6.39, 0.631], [5.392, 6.902, 3.097], [5.152, 9.085, 9.663], [2.618, 4.634, 6.781], [3.801, 1.955, 9.811], [7.465, 9.897, 7.63], [7.454, 4.692, 4.567], [8.766, 10.769, 10.387], [7.454, 1.602, 10.717], [5.098, 0.062, 6.603], [6.096, 11.195, 4.122], [11.34, 5.274, 6.903], [7.939, 0.513, 6.082], [2.713, 7.6, 2.343], [9.149, 7.655, 7.934], [4.908, 11.27, 11.006], [10.329, 4.303, 9.321], [1.844, 10.987, 10.913], [9.668, 8.467, 0.465], [5.527, 1.713, 1.342], [2.84, 3.831, 1.83], [3.794, 9.803, 3.426], [1.57, 6.115, 0.148], [8.049, 9.146, 5.224], [8.661, 2.439, 1.429], [6.595, 8.51, 0.889], [5.579, 3.729, 10.64], [3.635, 9.32, 0.832], [6.01, 1.217, 8.786], [6.857, 6.232, 10.735], [0.628, 10.819, 2.865], [9.401, 6.475, 5.203], [1.212, 2.33, 11.305], [4.851, 5.923, 5.805], [9.864, 1.954, 10.453], [10.858, 9.099, 5.787], [3.295, 10.802, 8.528], [2.304, 2.723, 4.6], [10.062, 10.436, 7.994], [1.371, 8.879, 4.046], [2.238, 7.47, 6.801], [0.006, 4.486, 3.999], [2.387, 5.536, 4.108], [6.417, 6.757, 8.072], [2.729, 0.272, 1.996], [8.861, 2.51, 3.926], [10.814, 7.205, 2.578], [0.303, 1.631, 8.412], [7.984, 10.985, 1.738], [9.799, 10.979, 4.265], [3.397, 2.121, 6.876], [0.64, 2.306, 2.509], [4.08, 5.853, 9.299], [7.927, 7.129, 2.717], [1.598, 3.971, 9.243], [7.605, 4.281, 8.86], [2.682, 8.329, 10.014], [2.033, 10.992, 5.571], [11.25, 7.567, 10.05], [1.064, 8.716, 0.919], [10.087, 5.475, 0.676], [5.322, 3.989, 7.738], [5.42, 8.806, 5.794], [10.732, 0.166, 0.82], [4.947, 2.979, 4.788], [7.093, 4.865, 1.669], [9.571, 2.577, 6.703], [11.357, 1.09, 5.395]], "Ta": [[0.1, 2.835, 9.762], [5.573, 1.793, 10.813], [0.39, 10.562, 4.822], [9.424, 1.351, 5.186], [3.476, 10.127, 10.35], [1.071, 1.0, 1.33], [4.235, 1.041, 8.124], [6.52, 10.386, 5.787], [8.886, 0.792, 0.554], [4.295, 4.165, 6.204], [1.745, 3.94, 3.337], [11.024, 7.112, 0.615], [2.169, 9.608, 2.397], [5.952, 5.293, 9.174], [2.928, 7.411, 0.478], [9.211, 9.155, 6.914], [6.383, 6.676, 1.517]]}}, "run_times": ["melt and quench on the learned potential PET-MAD-S 1.6 (with VASP's single points, to correct its pressure), 6 runs (102 to 103 atoms): 7,578 to 10,361 s each on 4 vCPUs (AMD EPYC).", "r²SCAN+rVV10 relaxation in VASP, 6 runs (102 to 103 atoms): 1,055 to 4,149 s each on 16 vCPUs (AMD EPYC).", "r²SCAN response to a field in VASP, 4 runs (102 to 103 atoms): 3,507 to 4,690 s each on 16 vCPUs (AMD EPYC).", "r²SCAN+rVV10 force constants in VASP, 4 runs (102 to 103 atoms): 1,129 to 1,327 s each on 16 vCPUs (AMD EPYC).", "r²SCAN+rVV10 elastic constants in VASP, 6 runs (102 to 103 atoms): 1,438 to 5,231 s each on 16 vCPUs (AMD EPYC, Intel Xeon).", "HSE06 levels in VASP, 4 runs (102 to 103 atoms): 390 to 708 s each on 16 vCPUs (AMD EPYC, Intel Xeon).", "r²SCAN optical spectrum in VASP, 4 runs (102 to 103 atoms): 1,143 to 1,573 s each on 16 vCPUs (AMD EPYC).", "r²SCAN response to a field in VASP (again, by damped steps, as the Born charges had missed their sum rule) (103 atoms): 4,617 s on 16 vCPUs (AMD EPYC)."]}